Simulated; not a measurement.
{"formula": "CeOs4P12", "space_group": "Im-3", "property": "the elastic constants, and the bulk, shear and Young's moduli", "method": {"name": "small strains, starting from the crystal as relaxed in SCAN", "program": "VASP 6.6.1", "run_in": "SCAN", "as_run": ["VASP strained the relaxed crystal, in SCAN."], "in_general": "The cell is strained slightly along each independent direction, its atoms are relaxed, and the elastic constants are read from the stresses, in the ground state's own method and magnetic order. The moduli are Hill's means for a dense polycrystal at 0 K. They say how a perfect crystal gives at first, and nothing of when it yields or breaks. Our DFT code, VASP or ABINIT gives the forces and stresses, and our own scripts fit the constants to them. Outside our DFT code they also relax the atoms, and they correct VASP's stress for its cutoff."}, "notes": ["VASP strained the relaxed crystal, in SCAN."], "structure": {"cell": {"a": 8.046}, "sites": [["Ce", "2a", 0, 0, 0], ["Os", "8c", 0.25, 0.25, 0.25], ["P", "24g", 0, 0.1433, 0.3558]], "relaxed_in": "SCAN", "starting_structure": "a calculated one from the Materials Project"}, "values": {"bulk_modulus_in_GPa": 194, "shear_modulus_in_GPa": 136, "Young's_modulus_in_GPa": 331}, "notes_on_the_results": {"notes": ["Elastic constants in GPa (atoms relaxed under strains of about 1%): C₁₁ = 380, C₁₂ = 102, C₄₄ = 134.", "A polycrystal, by Hill's mean: bulk modulus 194 GPa, shear modulus 136 GPa, Young's modulus 331 GPa, Poisson's ratio 0.22."]}, "run_times": {"this_calculation": ["The learned potential PET-OMat, finite-difference Hessian to precondition DFT's relaxation, 2 runs (17 atoms): 9 s each on 4 vCPUs (AMD EPYC).", "VASP, SCAN relaxation in a fixed cell for the elastic constants, 2 runs (17 atoms, 9×9×9 k-mesh, 3 steps): 27 min to 2.2 h each on 32 vCPUs.", "Together these used 86 vCPU-hours."]}}